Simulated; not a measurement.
{"formula": "TaTe4I", "space_group": "P-1", "property": "self-trapping of a carrier as a small polaron", "of": {"carrier": "hole"}, "method": {"name": "r²SCAN+rVV10 supercell at one k-point, searched from several distortions in PBEsol, with the carrier's self-interaction avoided by taking its energy from an orbital of the distorted, neutral cell and its forces from a run with a twentieth of it", "program": "VASP 6.6.1, with our DFT code for the permittivities", "known_error": "In 34 cases in oxides and halides, of which only three were free holes, it agreed with measurement on whether a carrier traps itself."}, "notes": ["Only a few of the crystal's bonds and sites were distorted, so a trap elsewhere isn't ruled out.", "The values leave out spin–orbit coupling."], "caution": "The crystal's structure or ground state is in some doubt; see the notes after the results.", "values": {"trapping_energy_eV": 0.0}, "structure": {"cell": {"a": 6.729, "b": 7.918, "c": 8.568, "alpha": 112.53, "beta": 102.53, "gamma": 101.03}, "sites": [["Ta", "2i", 0.2495, 0.0013, 0.4989], ["Te", "2i", 0.0315, 0.8773, 0.7069], ["Te", "2i", 0.1198, 0.3288, 0.6704], ["Te", "2i", 0.3836, 0.8568, 0.1916], ["Te", "2i", 0.4614, 0.7483, 0.5751], ["I", "2i", 0.2489, 0.4004, 0.0728]], "relaxed_in": "r²SCAN+rVV10", "starting_structure": "a calculated one from the Materials Project"}, "ground_state": {"method": "r²SCAN+rVV10", "program": "our DFT code", "energy_above_hull_meV_per_atom": 0, "magnetic_order": "none"}, "notes_on_the_results": {"notes": ["The supercell has 48 atoms, and its images lie 11.3 Å apart. In that cell, at one mean-value k-point, away from Γ, VASP relaxed six starting distortions with PBEsol, in which none bound the hole, and then the likeliest of them with r²SCAN+rVV10. In r²SCAN+rVV10, at that k-point, the undistorted cell's highest filled orbital is 64% on Te, 26% on Ta and 10% on I, counting only what lies within spheres about the atoms.", "No self-trapped hole was found. From the likeliest starting structure it spread too far to count as localised in both functionals, even when the forces that it exerts on the atoms were artificially increased. So the trapping energy is given as 0. A large polaron, wider than the cell, isn't ruled out.", "A starting distortion around a single atom was calculated for Te and Ta, and for no other element. A lower state may have been missed, since the starting structures covered two of the four sites of Te and not the site of I.", "The remaining notes are on the crystal's structure and ground state.", "In r²SCAN+rVV10, a gap as narrow as this crystal's is often half the real one, or less."]}, "run_times": {"this_property": ["Our DFT code, r²SCAN single point (12 atoms, 36 k-points): 15 s on 4 vCPUs (AMD EPYC).", "Our DFT code, r²SCAN single point (12 atoms, 120 k-points): 14 s on 16 vCPUs (AMD EPYC).", "Our DFT code, r²SCAN single point with band energies, 3 runs (12 atoms, 72 k-points): from 12 s (bands at 30 k-points) to 35 s (bands at 204 k-points) on 16 vCPUs (AMD EPYC), summing to 64 s.", "Our DFT code, r²SCAN DFPT permittivity and Born charges with their ground state (12 atoms, 36 k-points): 7.5 min on 16 vCPUs (AMD EPYC).", "Our DFT code, r²SCAN DFPT Γ-point phonons with their ground state (12 atoms, 36 k-points): 67 s on 16 vCPUs (AMD EPYC)."]}}